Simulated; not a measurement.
{"formula": "Sr2RhO4", "space_group": "I4_1/acd", "property": "magnetocrystalline anisotropy and orbital moments", "method": {"name": "r²SCAN with spin–orbit coupling, by second variation with a local stand-in for r²SCAN's exchange–correlation kernel in the spins' response", "program": "dft", "known_error": "On 20 ferromagnetic metals in our tests, given their measured structures and orders, it had the measured easy direction for 15 and the anisotropy constant within a factor of two for 10, but another order can reverse its sign."}, "notes": ["These values belong to the calculated collinear order, which may well not be the real one, and another order would have others.", "The finest k-mesh has 1,176 points, with 208 empty bands and a smearing of 0.1 eV.", "An element's sites are numbered as they come in the structure.", "The remaining notes are on the crystal's structure and ground state.", "Without a U, r²SCAN can turn an insulating oxide or halide with moments into a metal.", "r²SCAN can give a metal moments that are too large, or that the real one lacks, and can choose the wrong order."], "caution": "The crystal's structure or ground state is in some doubt; see the notes after the results.", "values": {"anisotropy_constant_MJ_per_m3": null}, "structure": {"origin_choice": 2, "cell": {"a": 5.448, "c": 25.834}, "sites": [["Sr", "16d", 0, 0.25, 0.0508], ["Rh", "8a", 0, 0.25, 0.375], ["O", "16d", 0, 0.25, 0.2953], ["O", "16f", 0.2004, 0.4504, 0.125]], "relaxed_in": "r²SCAN", "starting_structure": "a calculated one from the Materials Project"}, "ground_state": {"method": "r²SCAN", "program": "dft", "energy_above_hull_meV_per_atom": 0, "magnetic_order": "ferromagnetic", "kind_of_order_is_decided_in_this_method": false}, "notes_on_the_results": {"notes": ["None of the figures below is given as a value, since it is an oxide or a halide that comes out as a metal, which is often false and then spoils the anisotropy.", "Spin–orbit coupling is added to the collinear state by second variation. In r²SCAN the spin moments within atomic spheres are Rh 0.52, O2 0.14 μB. The net spin moment gives μ₀M = 0.12 T.", "The spins come out lying in the plane at right angles to c. Along c they cost 1.23 meV per magnetic atom more, so K = −2.06 MJ/m³, to within about 0.27 from the k-points and their smearing.", "Orbital moments within atomic spheres, in second variation, with the spins along c and then along a, and positive where parallel to the atom's spin: Rh 0.063 and 0.073; O1 0.003 and 0.002; O2 0.001 and 0.014 μB.", "The remaining notes are on the crystal's structure and ground state.", "The magnetic order is undecided, since the lowest states are too close to rank with confidence.", "The Rh ions lie on a symmetry axis and, by a rough count from the net moment, may have their d level partly filled. Uniform strains that split it led to no clearly lower state, but no run started from a Jahn–Teller distortion that alternates from ion to ion. So r²SCAN could have missed a gap that needs such a distortion, or an order of the orbitals or charges.", "The ground state leaves out spin–orbit coupling, which is strong on Rh, and can change or remove the moments, and with them the order and any gap."]}, "run_times": {"this_property": ["r²SCAN single point with force-theorem magnetic anisotropy, 2 runs (28 atoms, 147 k-points, spin-polarised): 53 s and 8.6 min (1,176-point k-mesh for the non-self-consistent bands) on 16 vCPUs (AMD EPYC).", "pymatgen, Ewald sums of magnetic dipoles: 2 s on 4 vCPUs (AMD EPYC).", "Together these used 2.5 vCPU-hours."]}}